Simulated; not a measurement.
{"formula": "HfRh3Zn2", "space_group": "P-3m1", "property": "optical response and colour of a metal", "method": {"name": "r²SCAN", "program": "dft", "known_error": "In our tests on 21 metals, its reflectance near 633 nm missed the measured one by 4 percentage points in the median, but by 19 to 28 in copper, TiN and AuAl₂, and in an earlier test by 38 in VN."}, "notes": ["The spectrum is that of independent particles, without local fields or spin–orbit coupling. The free electrons' damping isn't calculated, but taken as 0.1 eV. The transitions between bands are smeared by 0.1 eV, and their lifetimes, which would smooth peaks and dips, are left out.", "A reflectance is a flat surface's at normal incidence, and the colour is that of its mirror reflection in daylight. They and ε are means over polarisations. The film is free-standing and has that mean ε, and the sunlight is AM1.5G. The sphere is far smaller than the wavelength, and a value for a range is a mean over photon energy.", "The lowest plasmon is taken as the first energy at which ε₁ rises through zero with an ε₂ under 2, or under 5 if that zero is sharp. The strongest peak of energy loss can lie far higher. Over 8 eV ε₁ often grazes zero, so the plasmon can be many eV wide, and another zero could have counted. Its energy hasn't been tested against measurement."], "structure": {"cell": {"a": 4.357, "c": 5.284}, "sites": [["Hf", "1a", 0, 0, 0], ["Rh", "1b", 0, 0, 0.5], ["Rh", "2d", "1/3", "2/3", 0.1804], ["Zn", "2d", "1/3", "2/3", 0.6691]], "relaxed_in": "r²SCAN", "starting_structure": "a calculated one from the Alexandria database"}, "values": {"unscreened_plasma_energy_of_free_electrons_eV": 4.11, "least_unscreened_plasma_energy_over_polarisations_eV": 3.59, "polarisation_of_plasmon_and_onset": "across c", "lowest_plasmon_eV": 14.38, "interband_onset_eV": null, "reflectance_percent": {"450 nm": 49, "550 nm": 50, "633 nm": 53, "650 nm": 53}, "permittivity_at_633_nm": {"ε1": 1.7, "ε2": 21}, "interband_ε2": {"0.5 eV": 32, "0.75 eV": 32, "1 eV": 31, "1.25 eV": 28, "1.5 eV": 24, "2 eV": 20, "3 eV": 14, "5 eV": 9.7}, "colour_CIELAB": {"L*": 76, "a*": 1, "b*": 2, "C*": 2}, "sunlight_absorbed_by_an_opaque_piece_percent": 45, "daylight_through_a_10_nm_film_percent": 24, "width_of_hyperbolic_range_eV": 0.0, "absorption_of_a_small_sphere_in_water_um2_per_um3": {"400 to 700 nm": 14, "700 to 1350 nm": 5.0}, "mean_interband_ε2_from_800_to_2500_nm": 29}, "ground_state": {"method": "r²SCAN", "program": "dft", "energy_above_hull_meV_per_atom": 4, "magnetic_order": "none"}, "notes_on_the_results": {"notes": ["The free electrons' plasma energy is 4.11 eV (4.3 across c and 3.6 along c). The plasmon is given for light polarised across c, where the crystal conducts best. That polarisation's ε₁ first rises through zero at 0.91 eV, but with an ε₂ of 33 that is too damped to count as a plasmon. The lowest zero that is sharp, or has little loss, is the plasmon at 14.38 eV.", "For light polarised across c, the ε₂ of the transitions between bands is already over 1 at 0.3 eV, the lowest energy that is looked at, so no onset is given. A clear window, in which it stays under 1 just above the plasmon, is looked for only where the plasmon lies under 5 eV.", "At 633 nm, by axis, ε is 3.3 + 19i across c and −1.6 + 25i along c. Depending on the polarisation, it reflects 50% across c and 58% along c, a contrast of 8 points.", "The absorption of a small sphere of it in water has no strong, clear peak between 0.5 and 5 eV, but rises to 55 μm² per μm³ by 5 eV. The sphere's plasmon needs ε₁ near −3.5 and a small ε₂.", "From 1.91 eV to 2.30 eV, ε₁ is negative for one polarisation and positive for another, and that is the widest of several such stretches. But to count as hyperbolic it has to be larger in size than ε₂ in both, and no such range is 0.05 eV wide. Within that stretch it comes nearest at 2.08 eV, where ε is 4.5 + 19i across c and −2.7 + 20i along c."]}, "run_times": {"this_property": ["r²SCAN single point with independent-particle optics (6 atoms, 800 k-points, 48 empty bands, k·p interpolation between the k-points): 12 min on 4 vCPUs (AMD EPYC)."]}}